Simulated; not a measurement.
{"formula": "Sr3WN4", "space_group": "Pmn2_1", "property": "point defect", "of": {"defect": "interstitial H"}, "method": {"name": "r²SCAN supercell at one k-point, searched from several starting structures in PBEsol, corrected for its size, and set against HSE06's band edges", "program": "VASP 6.6.1, with our DFT code for the band edges and the permittivity, and pydefect 0.10.1 for the correction", "known_error": "Hydrogen's levels were 0.07 eV from measured ones on average in eight semiconductors, though in wide gaps it came out deep where a shallow state is also seen; formation energies were 0.5 eV off for Schottky and Frenkel pairs, nearly all in halides, and a like calculation of neutral oxygen vacancies was 0.8 eV off."}, "notes": ["Charges from +1 to −1 were calculated, in a supercell of 64 atoms whose images lie 11.4 Å apart. There, at one mean-value k-point, away from Γ, VASP relaxed eleven defect structures with PBEsol, and then, with r²SCAN, the best at each charge that the defect held. A relaxation stops, often at its first step in the second functional, once it is predicted to gain under 4 meV more in the first or 8 meV in the second, and that gain is counted. One that runs out of steps may have up to 50 meV left. The size correction (after Kumagai and Oba) uses a static permittivity of 8.9 to 11.7 by axis.", "Only its likeliest places were calculated, so a lower one may have been missed. Only the nearest neighbours are listed, so longer bonds may be left out. HSE06 often makes so wide a gap too narrow, by a few tenths of an eV or, in the widest, by over 2 eV, so levels may lie further from one edge or both than is given, and one just inside the true gap may be missed. The edges' error also passes into the formation energies of charged states, and of those with a shallow or localised carrier.", "The remaining notes are on the crystal's structure and ground state.", "The gap in r²SCAN is typically 20 to 30% too narrow, by our tests."], "caution": "Some of these results are doubtful; see the notes after them.", "values": {"host_band_gap_eV": 3.13, "stable_charges": [1, -1], "transition_levels": [{"charges": "+1/-1", "above_valence_band_eV": 1.67, "below_conduction_band_eV": 1.46}], "formation_energy_with_fermi_level_at_valence_band_top_eV": {"+1": -0.71, "-1": 2.62}, "formation_energy_with_fermi_level_in_mid_gap_eV": 0.85, "growth_for_these_energies": {"favours_the_defect": "most", "chemical_potentials_from_elements_at_0_K_eV": {"H": -0.71}, "in_equilibrium_with": ["H₂ gas at 1000 K and 1 bar"]}}, "structure": {"cell": {"a": 7.922, "b": 6.885, "c": 5.69}, "sites": [["Sr", "2a", 0, 0.1437, 0], ["Sr", "4b", 0.2433, 0.3255, 0.4989], ["W", "2a", 0, 0.821, 0.4662], ["N", "2a", 0, 0.0878, 0.5459], ["N", "2a", 0, 0.8161, 0.142], ["N", "4b", 0.2023, 0.692, 0.5525]], "relaxed_in": "r²SCAN", "starting_structure": "a calculated one from the Open Quantum Materials Database"}, "ground_state": {"method": "r²SCAN", "program": "our DFT code", "energy_above_hull_meV_per_atom": 49, "magnetic_order": "none"}, "notes_on_the_results": {"notes": ["Aligned by the mean electrostatic potential, HSE06's valence-band top lies 0.49 eV below r²SCAN's, and its conduction-band bottom 0.16 eV above r²SCAN's, whose gap is 2.48 eV with the supercell's settings. These values leave out spin–orbit coupling, which hardly changes the ground state's gap. Unless it is said below, a deep level stays put while those edges move, so its depth changes by that edge's shift.", "The level (+1/−1) takes more than one electron at once (negative U), and there the charge 0 lies 0.83 eV higher with its electron self-trapped (and its self-interaction taken out).", "At a charge of +1, it has 1 N at 1.05 Å. At a charge of −1, it has 5 Sr at 2.35 to 2.62 Å.", "These further numbers aren't settled. The distortion that traps the electron costs 0.81 eV, so that its light would peak at 1.68 eV.", "With the Fermi level at the valence-band top, the formation energy is 1.78 eV at a charge of 0. By these runs that charge is never stable.", "H₂ is taken as no richer than at 1000 K and 1 bar, and all else is at 0 K. With the Fermi level less than 0.71 eV above the valence-band top, or less than 0.51 eV below the conduction-band bottom, its energy is below zero, so it would form until it had pushed the Fermi level back.", "The remaining notes are on the crystal's structure and ground state.", "The crystal lies 49 meV per atom above another structure of this formula, one built by analogy with a form of Sr₃MoN₄, in space group C2/c."]}, "run_times": {"this_property": ["Our DFT code, r²SCAN single point (16 atoms, 36 k-points): 10 s on 4 vCPUs (AMD EPYC).", "Our DFT code, HSE06 single point with band energies (16 atoms, 36 k-points, bands at 1 k-point): 65 s on 16 vCPUs (AMD EPYC).", "Our DFT code, r²SCAN single point with band energies (16 atoms, 90 k-points, bands at 4 k-points): 20 s on 4 vCPUs (AMD EPYC).", "Our DFT code, r²SCAN DFPT Γ-point phonons, permittivity and Born charges with their ground state (16 atoms, 48 k-points, further k-points of its own for the field's response): 57 s on 16 vCPUs (AMD EPYC).", "pydefect, finite-size charge corrections, 14 runs: 2 to 3 s each on 4 vCPUs (AMD EPYC), summing to 33 s.", "Its runs, timed or not, include those on the perfect crystal, and any on an element, but not those behind its hull of competing phases."]}}